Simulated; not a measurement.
{"what": "The least recoil energy that knocks HfCl off a surface, as in sputtering and in the ion step of plasma atomic layer etching", "surface": "chlorinated monoclinic HfO₂(-111), with 2.3 terminal Cl and 6.9 bridging Cl per nm²", "kick": "It's given to the group HfCl, led by its Hf, with ligands that it shared with its neighbours, along the outward normal. All its atoms get the same velocity, whereas a real collision usually hits one. Of a recoil of the Hf alone, only 83% would be the motion of the group as a whole, so its threshold could be quite different.", "series": "Other records change the material, its ending, the modifier, its coverage, the kicked atoms or the angle.", "method": "Born–Oppenheimer molecular dynamics in plane-wave PAW DFT, with r²SCAN in VASP, a cutoff of 400 eV and no dipole correction. It has Γ alone, Gaussian smearing of 0.08 eV, whose free energy it follows, and the PAW files Cl, Hf_pv and O.", "search": "The kicked atoms are given one common velocity, and the rest start still, at 0 K. Velocity Verlet moves them on VASP's forces, with no thermostat and a time step that keeps each move under about 0.1 Å. As bonds stretch, the electrons are solved again from spin-polarised starts, and a lower state is taken. A trial near the threshold then goes back to about where that state became the lower. The energy that it still gains is added to the outward motion of the kicked atoms and their ligands. A trial ends once the leading atom has turned back, or has come clear, with whatever it carries, by 2.5 Å more than the covalent radii's sum and at least 4 Å, or by 0.8 Å less once it's over the whole slab and pulled by under 0.2 eV/Å. One that does neither in 1.6 ps or 700 steps, or that nears the slab's next image, counts as not leaving. One that is clear counts as leaving if it has energy to spare. That is its kinetic energy along the normal, less the binding that remains and the numerical drift of the total energy, of which a hot molecule, or one with atoms that weren't kicked, is charged only its rise's share. The binding comes from the slab and the fragment calculated apart, each neutral and as it stands. Kicks are tried until one that takes it off and one that doesn't lie within 6%. That assumes that a stronger kick never does less, which can fail where the atom runs into others or can take them with it. Where that seemed likely, a weaker kick was tried too.", "limits": "This is one site and one direction, and counts only the first flight. What leaves is taken to be neutral, and the electrons stay in their lowest state that was found. Their total spin is free to change, which a real flight may be too quick for, and would then cost more. There are no vibrations, which would spread the threshold, and no spin–orbit coupling, which would lower it for a heavy open-shell atom. It isn't the ion energy at which sputtering begins, since an ion passes on only part of its energy, and that has to be turned outwards.", "check_against_measurements": "Three thresholds in r²SCAN were checked against electron-beam damage. A threshold's largest part is the energy to free an atom, which was checked by 24 elements' cohesive energies, without zero-point or spin–orbit terms. In r²SCAN those are a mean of 0.36 eV (6%) off, and the differences between elements 0.51 eV (25%), of which 94% have the right sign. The three thresholds meet the marks that were set beforehand, and those differences miss theirs, of 20%. Neither check has a surface of this sort, so it's unchecked.", "slab": "Hf₃₆Cl₂₄O₆₀, over 131 Å². The slab was cut from the bulk crystal, with 3 trilayers, of which the lowest is held. Some of the top layer's O were each exchanged for two Cl, at places that were sought with the learned potential PET-MAD and ranked in r²SCAN+rVV10. Its back has the same ending, which is held too. Its Cl are crowded, as close as about 3 Å, so taking one off also releases strain. Its lattice is r²SCAN+rVV10's, from our DFT code. Its free atoms were relaxed in r²SCAN in VASP, to a largest force of 0.03 eV/Å.", "threshold_in_r²SCAN": {"eV": 21.7, "between_eV": [21.68, 22.87], "found": "where the spare energy vanishes, by interpolation", "the_Hf_leaves_just_above_it_as": "HfCl₂O"}, "the_kicked_atoms": {"about": "In r²SCAN, before the kick. Bonds are judged by distance, up to 1.25 times the covalent radii's sum, but none is counted between a compound's cations, and only one for an H on a non-metal. Bader's charges scatter by about 0.1 e between like atoms.", "kicked_mass_Da": 213.9, "depth_of_the_Hf_under_the_highest_atom_Å": 2.16, "bonds_to_the_rest_Å": {"Hf–O": [2.01, 2.01, 2.02, 2.17], "Hf–Cl": [2.56, 2.68], "Cl–Hf": [2.71, 3.28]}, "bonds_within_the_group_Å": {"Hf–Cl": [2.55]}, "in_the_way": "Going straight, a kicked Hf would pass 2.10 Å from Cl 112. They're 2.56 Å apart at rest, and their covalent radii sum to 2.77. That atom is carried off too.", "Bader_charges_e": {"the_kicked_Hf": 2.54, "the_whole_group": 1.89, "mean_of_the_atoms_that_hold_it": {"Cl": -0.65, "Hf": 2.58, "O": -1.27}}, "the_slab's_gap_on_these_k_points_eV": 3.66}, "frozen_removal_energy": {"about": "The energy to take the kicked atoms far away with every atom frozen, theirs and the slab's, as single points on the r²SCAN structure. The slab and the free atoms are each neutral, and each the lowest that a few starting spins led to. The other methods start from r²SCAN's electronic states, and only rVV10 has long-range dispersion. Nothing relaxes, so it's more than a desorption energy.", "eV": {"r²SCAN": 18.97, "r²SCAN+rVV10": 19.51, "PBEsol": 18.78, "RPBE": 16.14, "HSE06": 19.01}, "the_methods": "agree that it costs energy", "spread_eV": 3.38, "spread_%_of_r²SCAN's": 17.8, "moments_in_r²SCAN_μB": {"free HfCl": 1, "the slab that is left": 2.95}}, "trials_in_r²SCAN": [{"kick_eV": 21.68, "outcome": "HfCl₂O comes clear, but would fall back", "after_fs": 484, "steps_calculated": 196, "highest_rise_of_the_group's_centre_Å": 5.6, "binding_that_remains_eV": 0.1, "spare_eV": -0.07, "drift_of_the_total_energy_%_of_the_kick": 4.5}, {"kick_eV": 22.87, "outcome": "HfCl₂O leaves", "after_fs": 327, "steps_calculated": 136, "highest_rise_of_the_group's_centre_Å": 6.11, "binding_that_remains_eV": 0.08, "spare_eV": 1.24, "drift_of_the_total_energy_%_of_the_kick": 3.1}, {"kick_eV": 24.13, "outcome": "HfCl₂O leaves", "after_fs": 401, "steps_calculated": 173, "highest_rise_of_the_group's_centre_Å": 7.48, "binding_that_remains_eV": -0.02, "spare_eV": 2.04, "drift_of_the_total_energy_%_of_the_kick": 3.3}, {"kick_eV": 25.46, "outcome": "HfCl₂O leaves", "after_fs": 367, "steps_calculated": 164, "highest_rise_of_the_group's_centre_Å": 7.11, "kinetic_energy_along_the_normal_eV": 2.64, "binding_that_remains_eV": 0.04, "spare_eV": 2.26, "drift_of_the_total_energy_%_of_the_kick": 2.9}, {"kick_eV": 26.86, "outcome": "HfCl₂O leaves", "after_fs": 336, "steps_calculated": 157, "highest_rise_of_the_group's_centre_Å": 6.25, "kinetic_energy_along_the_normal_eV": 1.35, "binding_that_remains_eV": 0.08, "spare_eV": 0.97, "drift_of_the_total_energy_%_of_the_kick": 2.5}], "the_slowest_flight_that_left": {"about": "In r²SCAN, after the kick of 22.87 eV. The rise, the kinetic energy and the pull are along the normal, for the centre of mass of the kicked atoms with any ligands that hung on them, less any that have broken away. Their moment is that within the PAW spheres, which hold only part of it.", "columns": ["fs", "rise_Å", "kinetic_energy_eV", "the_cell's_potential_energy_eV", "pull_back_eV_per_Å", "moment_μB"], "rows": [[13.06, 0.58, 20.73, 1.94, 5.78, 0.0], [23.65, 1.03, 18.16, 3.44, 5.39, 0.0], [37.15, 1.55, 15.61, 3.76, 4.72, 0.0], [51.36, 2.06, 12.9, 5.96, 6.01, 0.0], [65.86, 2.53, 9.77, 8.75, 7.58, 0.0], [85.14, 3.03, 5.52, 12.2, 8.97, 0.0], [113.14, 3.52, 2.53, 14.08, -2.35, 0.0], [149.85, 4.0, 1.7, 14.24, -5.68, 0.0], [191.74, 4.53, 1.64, 15.65, -5.57, 0.0], [234.13, 5.01, 1.6, 13.77, -2.33, 0.0], [273.16, 5.53, 2.14, 12.5, 2.8, 0.0], [316.35, 6.01, 1.06, 13.79, -0.55, 0.0]], "hardest_pull_eV_per_Å": 8.97, "at_a_rise_of_Å": 3.03, "as_HfCl₂O_comes_clear": {"angle_from_the_normal_deg": 41, "kinetic_energy_of_its_sideways_motion_eV": 1.27, "kinetic_energy_of_its_rotation_and_vibration_eV": 1.85, "kinetic_energy_of_the_slab_eV": 5.29, "largest_move_of_an_atom_of_the_slab_Å": 2.17}}, "tests_of_the_method": {"The frozen removal energy in r²SCAN on a shifted 2×2 mesh": {"eV": 19.0, "difference_eV": 0.03, "difference_%": 0.1}, "The frozen removal energy in r²SCAN with harder or semicore PAW files at 600 eV": {"eV": 18.83, "difference_eV": -0.14, "difference_%": -0.8}}, "structure": {"about": "In Å, with atoms counted from 0.", "cell": [[11.87, 0.0, 0.0], [-4.945, 11.033, 0.0], [0.0, 0.0, 25.3]], "symbols": ["Cl", "Cl", "Cl", "Cl", "Cl", "Cl", "Cl", "Cl", "Cl", "Cl", "Cl", "Cl", "Hf", "Hf", "Hf", "O", "O", "O", "Hf", "Hf", "Hf", "O", "O", "O", "Hf", "Hf", "Hf", "O", "O", "O", "Hf", "Hf", "Hf", "O", "O", "O", "O", "O", "O", "O", "O", "O", "O", "O", "O", "O", "O", "O", "O", "O", "O", "Hf", "Hf", "Hf", "O", "O", "O", "Hf", "Hf", "Hf", "Hf", "Hf", "Hf", "O", "O", "O", "Hf", "Hf", "Hf", "O", "O", "O", "O", "O", "O", "O", "O", "O", "O", "O", "O", "O", "O", "O", "O", "O", "O", "Hf", "Hf", "Hf", "O", "O", "O", "Hf", "Hf", "Hf", "O", "O", "O", "Hf", "Hf", "Hf", "O", "O", "O", "Hf", "Hf", "Hf", "Cl", "Cl", "Cl", "Cl", "Cl", "Cl", "Cl", "Cl", "Cl", "Cl", "Cl", "Cl"], "positions": [[5.172, 9.465, 2.0], [4.512, 2.11, 2.0], [-1.092, 5.788, 2.001], [5.913, 6.187, 2.468], [-0.351, 2.509, 2.469], [0.31, 9.863, 2.469], [7.944, 3.608, 2.684], [-3.265, 10.963, 2.684], [2.34, 7.286, 2.684], [-3.322, 7.982, 2.99], [2.283, 4.305, 2.99], [7.888, 0.628, 2.99], [3.989, 6.012, 4.177], [9.594, 2.335, 4.177], [-1.616, 9.69, 4.177], [4.785, 4.146, 4.191], [10.39, 0.469, 4.192], [-0.821, 7.824, 4.192], [3.752, 2.41, 4.281], [4.412, 9.765, 4.281], [-1.853, 6.087, 4.281], [4.139, 0.48, 4.472], [4.799, 7.835, 4.473], [-1.466, 4.158, 4.473], [6.784, 7.429, 4.666], [0.519, 3.752, 4.666], [6.124, 0.074, 4.667], [2.44, 9.406, 4.759], [1.78, 2.051, 4.759], [8.045, 5.728, 4.76], [1.112, 7.775, 4.874], [6.717, 4.098, 4.874], [0.452, 0.42, 4.874], [0.29, 5.77, 5.122], [6.556, 9.447, 5.122], [5.896, 2.092, 5.122], [-0.585, 2.196, 5.509], [5.68, 5.873, 5.509], [0.076, 9.551, 5.509], [2.778, 6.569, 5.671], [8.383, 2.891, 5.671], [-2.828, 10.246, 5.671], [3.759, 2.913, 6.388], [4.419, 10.268, 6.388], [-1.846, 6.59, 6.388], [7.28, 7.544, 6.746], [1.015, 3.867, 6.746], [6.62, 0.189, 6.746], [0.235, 0.289, 6.978], [0.895, 7.644, 6.978], [6.5, 3.966, 6.978], [5.435, 2.033, 7.279], [6.095, 9.388, 7.279], [-0.17, 5.71, 7.279], [-1.411, 4.086, 7.462], [4.194, 0.408, 7.462], [4.854, 7.763, 7.463], [0.386, 9.67, 7.616], [5.991, 5.993, 7.616], [-0.275, 2.315, 7.616], [2.926, 7.151, 7.663], [8.531, 3.473, 7.663], [-2.679, 10.828, 7.663], [4.065, 5.369, 7.818], [-1.54, 9.046, 7.818], [9.67, 1.691, 7.818], [2.829, 3.737, 7.979], [8.434, 0.059, 7.979], [-2.776, 7.414, 7.979], [1.752, 1.819, 8.292], [8.017, 5.497, 8.292], [2.412, 9.174, 8.292], [-3.972, 9.262, 8.51], [1.633, 5.585, 8.51], [7.238, 1.907, 8.51], [4.501, 2.855, 8.872], [5.162, 10.21, 8.872], [-1.104, 6.532, 8.873], [0.526, 10.232, 9.638], [6.131, 6.555, 9.638], [-0.135, 2.877, 9.638], [-2.377, 10.934, 9.743], [8.834, 3.579, 9.744], [3.228, 7.256, 9.743], [-3.237, 7.356, 10.138], [2.368, 3.678, 10.138], [7.974, 0.001, 10.138], [2.203, 9.029, 10.4], [7.808, 5.352, 10.4], [1.543, 1.674, 10.4], [6.471, 3.735, 10.518], [0.866, 7.412, 10.519], [0.206, 0.057, 10.519], [-3.482, 9.379, 10.56], [2.123, 5.701, 10.559], [7.728, 2.024, 10.56], [4.098, 5.297, 10.821], [9.703, 1.619, 10.821], [-1.507, 8.975, 10.821], [4.493, 3.368, 10.985], [5.153, 10.723, 10.985], [-1.113, 7.045, 10.985], [3.465, 1.625, 11.084], [4.125, 8.98, 11.084], [-2.141, 5.302, 11.085], [-0.704, 10.792, 11.123], [4.901, 7.115, 11.123], [-1.364, 3.437, 11.123], [6.64, 8.822, 12.243], [0.375, 5.144, 12.243], [5.98, 1.467, 12.243], [0.315, 2.178, 12.59], [0.975, 9.534, 12.59], [6.58, 5.856, 12.59], [-2.61, 10.618, 12.807], [2.995, 6.941, 12.807], [8.6, 3.263, 12.808], [3.791, 3.652, 13.28], [-1.811, 7.33, 13.281], [4.452, 11.007, 13.28]], "held_atoms": [0, 1, 2, 3, 4, 5, 6, 7, 8, 9, 10, 11, 12, 13, 14, 15, 16, 17, 18, 19, 20, 21, 22, 23, 24, 25, 26, 27, 28, 29, 30, 31, 32, 33, 34, 35, 36, 37, 38, 39, 40, 41], "kicked_atoms": [105, 114], "direction_of_the_kick": [0, 0, 1], "moves_of_over_0.2_Å_by_the_end_of_the_trial_at_22.87_eV": {"O 54": [0.01, 0.03, 0.22], "O 56": [0.21, -0.1, 0.14], "Hf 58": [0.21, -0.01, 0.06], "O 64": [-0.01, 0.0, 0.23], "O 71": [0.28, -0.08, -0.03], "O 78": [0.2, -0.61, -0.14], "O 79": [0.17, -0.16, 0.3], "O 80": [-0.2, -0.05, 0.16], "O 82": [-0.11, -0.15, 0.2], "O 83": [0.08, -0.19, 0.04], "O 84": [0.32, 0.2, 0.01], "Hf 87": [0.16, -0.11, -0.18], "Hf 88": [-0.17, -0.31, 0.22], "O 90": [-0.14, -0.26, 0.3], "Hf 95": [-0.23, -0.29, 0.04], "O 96": [0.02, -0.23, 0.61], "O 97": [-0.21, -0.2, 0.11], "O 98": [-3.07, 1.62, 6.69], "Hf 99": [-0.13, -0.3, 0.49], "O 102": [-0.59, 0.23, 0.59], "O 103": [0.42, -0.23, -0.27], "O 104": [-0.15, 0.01, 0.34], "Hf 105": [-2.39, 0.71, 5.99], "Hf 106": [0.14, -0.16, 0.38], "Hf 107": [-0.27, -0.09, 0.28], "Cl 108": [0.35, 0.24, 0.36], "Cl 109": [-0.14, 0.13, 0.21], "Cl 110": [-0.46, -0.55, -0.66], "Cl 111": [-0.59, -0.11, 0.4], "Cl 112": [-3.3, 1.88, 2.23], "Cl 113": [0.19, 0.15, 0.27], "Cl 114": [-0.08, -0.01, 6.74], "Cl 116": [-0.16, -0.44, 0.15], "Cl 117": [1.49, -0.56, 0.38], "Cl 118": [0.56, 1.71, -1.21], "Cl 119": [-0.48, -0.34, -0.14]}}, "run_times": ["r²SCAN relaxation in VASP (120 atoms): 1,128 s on 32 vCPUs (AMD EPYC).", "single point in VASP (r²SCAN), 11 runs (116 to 120 atoms): 141 to 2,295 s each on 32 vCPUs (AMD EPYC, Intel Xeon).", "single points of a free atom or molecule in VASP, in several spin states (r²SCAN), 7 runs (2 to 4 atoms): 101 to 351 s each on 16 vCPUs (AMD EPYC, Intel Xeon).", "a leg of a r²SCAN trajectory in VASP, 20 runs (120 atoms): 978 to 5,299 s each on 32 vCPUs (AMD EPYC, Intel Xeon).", "single points in VASP (r²SCAN, r²SCAN+rVV10, PBEsol, RPBE), 2 runs (118 to 120 atoms): 327 to 684 s each on 32 vCPUs (AMD EPYC, Intel Xeon).", "single points of a free atom or molecule in VASP, in several spin states (r²SCAN, r²SCAN+rVV10, PBEsol, RPBE) (2 atoms): 285 s on 16 vCPUs (AMD EPYC).", "r²SCAN single point in VASP, with Bader's charges by critic2 (120 atoms): 164 s on 32 vCPUs (AMD EPYC).", "single points in VASP (r²SCAN, HSE06), 2 runs (118 to 120 atoms): 1,185 to 2,865 s each on 32 vCPUs (AMD EPYC, Intel Xeon).", "single points of a free atom or molecule in VASP, in several spin states (r²SCAN, HSE06) (2 atoms): 326 s on 16 vCPUs (AMD EPYC)."]}